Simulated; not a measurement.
{"material": "amorphous SiO₂/largely crystalline HfO₂ with an oxide layer of 75% Ge and 25% Pm", "family": "dipole layers between amorphous silica and largely crystalline hafnia", "design": {"dopant": "Ge", "codopant": "Pm", "share": 25}, "added_cations_1e14_per_cm2": {"Ge": 5.44, "Pm": 1.81}, "method": "Learned potentials made this structure. NEP89 quenched the two films, and PET-MAD relaxed them, and then, with every mass set to 25 u, melted the middle of the stack at 5000 K, held it at 3200 K for 4.5 ps, cooled it to 1400 K in 9 ps and then to 100 K, and relaxed it. r²SCAN in our DFT code at 500 eV (PAW, Γ point, dipole correction) then relaxed it for up to 12 steps, towards 0.12 eV/Å. Atoms tagged 0 stayed where the potentials put them, and those tagged 2 moved as one body. The undoped stacks' and crystalline oxides' values were calculated beforehand in our DFT code, with the same PAW files. A threshold shift is the vacuum step of a blank, which is the same stack with a layer of HfO₂, less this stack's. The learned potential is poor for open 4f shells, so it melted La in place of Pm, and only the DFT relaxation tells the two apart. There Pm is trivalent, with its 4f electrons held in the core, so their levels are left out of the gap.", "check_against_measurements": "This method missed its check: for six elements, differences between mean shifts were 0.32 V off, where 0.25 was allowed and predicting no change gives 0.44. That supports a large change's direction, and not its size. The other quantities are unchecked. No measured shift was compared for Ge. No measured shift was compared for Pm.", "limits": "There is no silicon channel, gate metal or fixed charge, and the layer was put at the interface by hand. The potentials have no explicit long-range electrostatics. PET-MAD's energies favour large dipoles more than r²SCAN's do, so it probably exaggerates differences between layers. The slab's free faces can set its gap. The melt's height is fixed by an assumed volume for each oxide, which the added thickness mostly repeats.", "note": "This is one small glass. Its step scatters from glass to glass by 0.6 to 1.2 V, depending on the layer, so only the mean of many is a prediction. A state's shares are as our DFT code divides it among the atoms, and another division would give other shares.", "caution": "Some of these results are doubtful; see the notes after them.", "zero_of_the_shifts": "The blank only adds HfO₂ to HfO₂, which should shift nothing, yet its vacuum step lies 0.26 ± 0.05 V from that of the stack with no layer, for an unknown cause. So the zero of these shifts is unsure by about that much, and those from the blank were mostly more negative than the measured ones. This layer's mean shift is negative from the blank and positive from the stack with no layer, so the calculation doesn't show which way it moves a threshold.", "threshold_shift_of_all_cells_V": {"mean": -0.128, "standard_error": 0.075, "cells": 126, "mean_from_the_stack_with_no_layer": 0.147}, "r2SCAN": {"vacuum_step_hafnia_less_silica_eV": -1.484, "slab_gap_eV": 4.17, "highest_filled_state_shares": {"O": 0.95, "Si": 0.0, "Hf": 0.02, "Ge": 0.02, "Pm": 0.01}, "lowest_empty_state_shares": {"O": 0.51, "Si": 0.01, "Hf": 0.28, "Ge": 0.18, "Pm": 0.01}, "threshold_shift_V": -0.46, "largest_force_left_eV_per_angstrom": 0.061, "dopants": {"Ge": {"effective_coordination_number": 4.22, "oxygen_bond_angstrom": 1.783, "share_of_its_oxygens_on_Si": 0.17, "share_of_its_oxygens_on_Hf": 0.61}, "Pm": {"effective_coordination_number": 5.23, "oxygen_bond_angstrom": 2.371, "share_of_its_oxygens_on_Si": 0.25, "share_of_its_oxygens_on_Hf": 0.42}}, "Si_O_Si_bridges": 44, "oxygens_on_one_Si": 8, "O_O_bonds": 0}, "structure_from_the_learned_potentials": {"cell_angstrom": [10.5, 10.5, 29.0], "elements": "O O O O O Si Si O Si Si Si Si O O O O O O Si O O O Si O Si Si O Si Si O O O O O O Si O O O O Si O O O O Si Si Si O O O Si Si Si O O O O O O O Si O O O Si O O Si Si O O Hf Hf O Hf Hf O Hf O O O O O Hf O O O O Hf O O Hf Hf Hf Hf Hf O Hf O O Hf Hf O O O O O O O O Hf O O Hf O Hf O O O O O Hf O O Hf O O O O O Hf O O O O Hf O Hf O O O Hf O O O O Ge O Ge O O Ge Ge Pm Pm O O O O O O O O Ge Ge O", "tags": "11100010101011010011110001001100010111001110101101010011110111000111000021212112221112111112212111112221211122222222222121111112212221112112122211111111111111111111111", "positions_angstrom": [[4.553, 0.006, 14.387], [9.239, 3.828, 9.92], [7.294, 1.322, 18.221], [3.056, 2.138, 5.161], [9.836, 2.84, 7.454], [6.588, 8.017, 8.411], [10.488, 7.958, 10.591], [6.633, 6.939, 7.207], [2.744, 8.224, 9.152], [5.746, 5.693, 6.719], [6.874, 3.929, 12.475], [9.728, 3.36, 5.9], [9.481, 9.146, 10.199], [1.265, 9.711, 18.054], [7.892, 8.933, 8.256], [8.816, 10.064, 13.826], [4.562, 0.267, 6.329], [6.863, 2.815, 7.394], [6.768, 6.753, 11.389], [2.854, 2.58, 11.102], [1.165, 4.346, 10.52], [6.62, 7.258, 9.845], [1.737, 2.535, 5.995], [1.404, 1.349, 7.071], [3.181, 6.99, 6.574], [10.377, 5.036, 9.806], [0.522, 5.616, 8.403], [4.098, 9.515, 7.195], [4.144, 10.327, 12.805], [0.594, 3.79, 15.389], [2.936, 9.624, 8.347], [5.341, 8.984, 8.084], [10.031, 4.957, 6.025], [2.53, 9.968, 12.846], [1.696, 6.51, 6.173], [1.277, 2.732, 10.713], [2.81, 7.328, 12.731], [4.135, 7.86, 15.221], [3.284, 7.019, 8.209], [5.412, 4.876, 8.08], [9.285, 0.432, 15.134], [0.858, 1.828, 9.419], [7.332, 5.26, 11.631], [1.871, 3.975, 6.763], [5.308, 3.487, 12.172], [6.883, 3.196, 5.799], [1.728, 8.512, 13.083], [4.5, 2.49, 11.168], [3.531, 8.483, 6.072], [10.473, 2.285, 11.639], [0.426, 2.668, 5.039], [4.141, 7.672, 11.881], [5.512, 3.273, 8.194], [0.095, 1.511, 8.027], [9.894, 6.434, 10.524], [7.579, 7.927, 12.17], [1.213, 8.072, 9.558], [0.478, 8.322, 12.089], [6.562, 4.777, 5.67], [8.49, 1.024, 10.084], [7.836, 2.741, 11.908], [8.73, 10.111, 9.154], [9.449, 0.382, 7.929], [4.343, 6.039, 5.994], [8.344, 2.953, 5.192], [9.007, 2.424, 10.849], [5.25, 2.719, 9.722], [3.679, 8.163, 10.436], [0.892, 5.282, 6.865], [4.426, 1.811, 5.952], [4.299, 2.592, 7.375], [5.72, 2.302, 5.104], [7.384, 1.79, 23.531], [0.313, 2.828, 19.752], [2.131, 0.646, 23.95], [0.374, 8.127, 19.786], [3.884, 1.797, 23.53], [5.978, 9.582, 20.379], [8.958, 0.214, 18.331], [2.128, 5.9, 23.958], [0.381, 3.05, 21.952], [9.131, 8.34, 23.9], [2.409, 6.17, 16.634], [9.241, 7.145, 14.265], [3.801, 2.739, 19.825], [5.636, 0.646, 23.954], [5.544, 4.196, 20.236], [3.62, 3.886, 18.11], [3.752, 1.04, 18.421], [7.344, 2.728, 19.798], [5.749, 2.664, 16.12], [0.379, 5.575, 22.144], [3.879, 7.05, 23.528], [5.667, 0.036, 18.66], [9.132, 9.708, 22.422], [3.978, 3.341, 16.177], [7.434, 8.084, 19.86], [5.616, 7.025, 20.227], [9.102, 5.45, 18.573], [2.192, 4.192, 20.274], [9.129, 5.898, 23.961], [0.381, 1.793, 23.531], [5.633, 9.711, 22.425], [5.569, 1.702, 19.991], [5.631, 5.902, 23.958], [1.794, 9.558, 20.456], [0.313, 6.79, 18.152], [1.975, 1.615, 19.925], [7.384, 0.325, 22.133], [5.631, 3.088, 23.905], [9.132, 3.085, 23.913], [2.13, 9.714, 22.422], [2.128, 8.341, 23.894], [0.38, 8.301, 21.941], [7.382, 7.047, 23.53], [0.38, 0.328, 22.136], [9.131, 4.457, 22.439], [7.391, 3.048, 21.952], [5.628, 8.342, 23.9], [2.14, 7.024, 20.127], [3.882, 8.302, 21.942], [9.212, 6.948, 20.092], [2.067, 5.569, 18.617], [3.933, 6.466, 18.661], [0.402, 0.854, 15.058], [7.552, 3.522, 15.885], [9.216, 10.046, 16.472], [7.386, 8.297, 21.944], [3.88, 5.574, 22.145], [3.854, 9.163, 19.09], [3.885, 0.328, 22.138], [5.631, 4.462, 22.436], [2.133, 3.088, 23.906], [6.869, 8.441, 14.905], [9.16, 1.67, 19.888], [7.364, 6.586, 18.438], [0.38, 7.049, 23.528], [7.28, 4.003, 18.225], [5.722, 5.497, 18.658], [9.13, 0.641, 23.951], [9.291, 9.493, 20.031], [7.383, 5.574, 22.144], [2.128, 4.461, 22.434], [3.883, 3.05, 21.948], [8.844, 5.019, 16.547], [5.006, 9.857, 16.803], [1.32, 8.404, 14.623], [8.216, 8.386, 13.754], [7.135, 4.137, 14.055], [2.47, 10.482, 19.14], [4.64, 0.989, 11.821], [7.372, 9.33, 18.297], [3.914, 7.669, 20.066], [3.954, 6.189, 15.764], [2.367, 9.94, 15.965], [0.202, 6.043, 15.487], [9.07, 4.185, 20.228], [0.425, 4.302, 18.389], [5.228, 6.518, 11.914], [3.66, 4.75, 14.791], [2.526, 1.92, 16.072], [5.313, 5.443, 16.624], [4.933, 8.968, 12.459], [8.548, 1.877, 15.379], [5.389, 9.16, 15.295], [0.745, 2.281, 16.131], [0.051, 1.797, 17.715]]}, "structure_after_r2SCAN": {"cell_angstrom": [10.5, 10.5, 29.0], "elements": "O O O O O Si Si O Si Si Si Si O O O O O O Si O O O Si O Si Si O Si Si O O O O O O Si O O O O Si O O O O Si Si Si O O O Si Si Si O O O O O O O Si O O O Si O O Si Si O O Hf Hf O Hf Hf O Hf O O O O O Hf O O O O Hf O O Hf Hf Hf Hf Hf O Hf O O Hf Hf O O O O O O O O Hf O O Hf O Hf O O O O O Hf O O Hf O O O O O Hf O O O O Hf O Hf O O O Hf O O O O Ge O Ge O O Ge Ge Pm Pm O O O O O O O O Ge Ge O", "tags": "11100010101011010011110001001100010111001110101101010011110111000111000021212112221112111112212111112221211122222222222121111112212221112112122211111111111111111111111", "positions_angstrom": [[4.369, 0.122, 14.334], [9.196, 3.84, 9.897], [7.072, 1.51, 18.104], [3.056, 2.138, 5.161], [9.836, 2.84, 7.454], [6.588, 8.017, 8.411], [10.452, 7.963, 10.57], [6.633, 6.939, 7.207], [2.728, 8.224, 9.152], [5.746, 5.693, 6.719], [6.805, 3.96, 12.437], [9.728, 3.36, 5.9], [9.472, 9.173, 10.188], [1.166, 9.907, 17.824], [7.892, 8.933, 8.256], [8.635, 10.178, 13.757], [4.562, 0.267, 6.329], [6.863, 2.815, 7.394], [6.691, 6.782, 11.391], [2.807, 2.614, 11.091], [1.108, 4.362, 10.535], [6.576, 7.271, 9.842], [1.737, 2.535, 5.995], [1.404, 1.349, 7.071], [3.181, 6.99, 6.574], [10.336, 5.047, 9.792], [0.522, 5.616, 8.403], [4.098, 9.515, 7.195], [4.025, 10.368, 12.753], [0.386, 3.947, 15.271], [2.936, 9.624, 8.347], [5.341, 8.984, 8.084], [10.031, 4.957, 6.025], [2.414, 9.999, 12.766], [1.696, 6.51, 6.173], [1.227, 2.75, 10.718], [2.725, 7.362, 12.738], [3.929, 8.009, 15.196], [3.284, 7.019, 8.209], [5.412, 4.876, 8.08], [9.11, 0.545, 15.059], [0.838, 1.835, 9.422], [7.259, 5.284, 11.587], [1.871, 3.975, 6.763], [5.245, 3.495, 12.152], [6.883, 3.196, 5.799], [1.63, 8.542, 13.074], [4.449, 2.506, 11.139], [3.531, 8.483, 6.072], [10.416, 2.299, 11.628], [0.426, 2.668, 5.039], [4.065, 7.696, 11.903], [5.512, 3.273, 8.194], [0.095, 1.511, 8.027], [9.841, 6.449, 10.488], [7.471, 7.971, 12.17], [1.196, 8.067, 9.554], [0.393, 8.305, 12.082], [6.562, 4.777, 5.67], [8.445, 1.04, 10.066], [7.778, 2.774, 11.883], [8.71, 10.126, 9.148], [9.449, 0.382, 7.929], [4.343, 6.039, 5.994], [8.344, 2.953, 5.192], [8.954, 2.444, 10.834], [5.236, 2.724, 9.713], [3.649, 8.183, 10.444], [0.892, 5.282, 6.865], [4.426, 1.811, 5.952], [4.299, 2.592, 7.375], [5.72, 2.302, 5.104], [7.16, 1.947, 23.414], [0.089, 2.981, 19.635], [1.908, 0.804, 23.834], [0.157, 8.271, 19.674], [3.66, 1.954, 23.414], [5.781, 9.744, 20.273], [8.719, 0.386, 18.218], [1.905, 6.058, 23.842], [0.157, 3.207, 21.835], [8.908, 8.497, 23.783], [2.198, 6.182, 16.494], [9.094, 7.289, 14.299], [3.587, 2.9, 19.718], [5.412, 0.804, 23.837], [5.328, 4.368, 20.125], [3.423, 4.061, 18.019], [3.556, 1.239, 18.329], [7.125, 2.898, 19.691], [5.537, 2.82, 16.044], [0.155, 5.733, 22.027], [3.655, 7.208, 23.412], [5.442, 0.219, 18.578], [8.908, 9.865, 22.305], [3.784, 3.52, 16.074], [7.213, 8.253, 19.738], [5.389, 7.191, 20.113], [8.879, 5.612, 18.478], [1.986, 4.354, 20.166], [8.905, 6.056, 23.844], [0.157, 1.95, 23.415], [5.409, 9.868, 22.309], [5.361, 1.871, 19.909], [5.407, 6.06, 23.841], [1.53, 9.741, 20.316], [0.11, 6.944, 18.012], [1.751, 1.78, 19.805], [7.16, 0.482, 22.016], [5.407, 3.246, 23.789], [8.908, 3.242, 23.797], [1.907, 9.871, 22.305], [1.904, 8.499, 23.777], [0.157, 8.459, 21.824], [7.158, 7.204, 23.414], [0.157, 0.486, 22.019], [8.907, 4.614, 22.322], [7.167, 3.205, 21.836], [5.404, 8.5, 23.783], [1.925, 7.186, 20.018], [3.658, 8.46, 21.825], [9.006, 7.106, 19.984], [1.876, 5.714, 18.512], [3.712, 6.685, 18.513], [0.222, 0.978, 14.981], [7.375, 3.626, 15.855], [9.022, 10.159, 16.394], [7.162, 8.454, 21.827], [3.656, 5.732, 22.028], [3.653, 9.373, 19.055], [3.661, 0.486, 22.021], [5.408, 4.62, 22.319], [1.909, 3.245, 23.789], [6.686, 8.581, 14.887], [8.936, 1.828, 19.786], [7.141, 6.749, 18.338], [0.156, 7.206, 23.411], [7.052, 4.171, 18.114], [5.487, 5.672, 18.549], [8.906, 0.799, 23.835], [9.076, 9.645, 19.889], [7.159, 5.732, 22.028], [1.905, 4.618, 22.318], [3.659, 3.207, 21.832], [8.66, 5.16, 16.472], [4.74, 10.014, 16.742], [1.208, 8.5, 14.61], [8.055, 8.493, 13.754], [7.027, 4.213, 14.011], [2.263, 10.655, 19.006], [4.565, 0.989, 11.75], [7.134, 9.506, 18.18], [3.692, 7.843, 19.957], [3.737, 6.313, 15.617], [2.204, 10.156, 15.806], [-0.003, 6.167, 15.524], [8.837, 4.341, 20.118], [0.215, 4.473, 18.298], [5.159, 6.548, 11.931], [3.525, 4.878, 14.619], [2.325, 2.082, 15.981], [5.076, 5.581, 16.522], [4.832, 9.001, 12.495], [8.358, 1.979, 15.324], [5.196, 9.286, 15.267], [0.544, 2.441, 16.024], [-0.178, 1.978, 17.613]]}, "notes_on_the_results": {"known_limit": "Where our DFT code holds a lanthanide's 4f shell in the core, it uses pslibrary's PAW files with an added f projector. That projector was set by agreement with VASP, so a repeat in VASP isn't wholly independent. "}, "run_times": ["melt and quench of 2 cells with the learned potential PET-MAD, 64 runs (167 atoms): 2,065 to 4,726 s each on 4 vCPUs (AMD EPYC, Intel Xeon).", "r²SCAN relaxation in our DFT code, 127 runs (167 atoms): 105 to 1,175 s each on 16 vCPUs (AMD EPYC, Intel Xeon).", "HSE06 single point in our DFT code, 4 runs (167 atoms): 451 to 855 s each on 16 vCPUs (AMD EPYC)."]}